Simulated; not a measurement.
{"formula": "HfNbAs", "space_group": "Pnma", "property": "relaxed structure and formation energy", "method": {"name": "r²SCAN", "program": "dft", "known_error": "On compounds other than oxides and halides in our tests, it missed measured formation enthalpies by 0.06 eV per atom and volumes by 1.6% on average. Its competing phases and elements may have used any of our builds. Put on one zero, their energies agreed within 0.13 meV per atom in nine of ten, but about one magnetic run in fifty ended in another state."}, "notes": ["A learned potential took the relaxation's first steps, and DFT finished it. No distortion of lower symmetry was looked for, except any that an order of spins or orbitals brings, so the crystal may be unstable against one.", "The values with spin–orbit coupling rest on a further run, with no atom moved. All the others leave it out.", "The hull is built from a list of measured and predicted phases of these elements, in the same method. Most of those were relaxed by a learned potential and then loosely by DFT, which in a few left the potential's cell as it was.", "In our tests the cohesive energies of 22 transition metals missed by 0.4 eV per atom on average, and a compound carries its elements' errors in proportion.", "The states at the Fermi level are averaged over about 0.1 eV.", "Our list of phases has no other structure of this formula, so none was compared."], "structure": {"cell": {"a": 7.017, "b": 3.595, "c": 8.523}, "sites": [["Hf", "4c", 0.0411, 0.25, 0.1654], ["Nb", "4c", 0.1371, 0.25, 0.5601], ["As", "4c", 0.2561, 0.25, 0.8561]], "relaxed_in": "r²SCAN", "before_relaxation": {"source": "a calculated one, made by putting other elements into a structure from the Materials Project or the Crystallography Open Database and relaxing it with the learned potential PET-OMat", "space_group": "Pnma", "cell": {"a": 7.026, "b": 3.609, "c": 8.579}, "sites": [["Hf", "4c", 0.0434, 0.25, 0.1629], ["Nb", "4c", 0.1369, 0.25, 0.5591], ["As", "4c", 0.2552, 0.25, 0.8552]]}}, "values": {"formation_energy_eV_per_atom": -0.89, "energy_above_hull_meV_per_atom": 0, "cohesive_energy_eV_per_atom": 6.11, "band_gap_eV": 0.0, "states_at_fermi_level_per_eV_per_atom": 0.47, "unenhanced_sommerfeld_coefficient_mJ_per_K2_per_mol_of_atoms": 1.12, "density_g_per_cm3": 10.7, "volume_Å3_per_atom": 17.92, "magnetic_order": "none", "formation_energy_with_spin_orbit_eV_per_atom": -0.892, "band_gap_with_spin_orbit_eV": 0.0, "states_at_fermi_level_with_spin_orbit_per_eV_per_atom": 0.45, "dimensions_of_bonding": 3, "is_polar": false, "nearest_neighbours_Å": {"Nb–As": 2.61, "Hf–As": 2.76}, "neighbours": {"Hf": "5 As (2 at 2.76, 2 at 2.81 and 1 at 3.04 Å), 6 Nb at 3.02 to 3.43 Å and 6 Hf (2 at 3.39, 2 at 3.59 and 2 at 3.79 Å)", "Nb": "4 As (2 at 2.61, 1 at 2.66 and 1 at 2.77 Å), 2 Nb at 2.83 Å and 6 Hf at 3.02 to 3.43 Å", "As": "4 Nb (2 at 2.61, 1 at 2.66 and 1 at 2.77 Å) and 5 Hf (2 at 2.76, 2 at 2.81 and 1 at 3.04 Å)"}, "lowest_mixture_of_other_formulas": [{"formula": "Hf3As2", "space_group": "Pnma", "share_of_atoms": 0.556, "formation_energy_eV_per_atom": -1.02, "structure_is_from": "the Materials Project"}, {"formula": "Nb3As", "space_group": "P4_2/n", "share_of_atoms": 0.444, "formation_energy_eV_per_atom": -0.508, "structure_is_from": "the Materials Project"}], "energy_above_that_mixture_meV_per_atom": -97}, "notes_on_the_results": {"notes": ["Through its 5 As, Hf shares edges with 6 Hf and 6 Nb, and corners with 8 Hf (Hf–As–Hf 139 to 140°) and 8 Nb. Through its 4 As, Nb shares edges with 6 Hf and 2 Nb, and corners with 8 Hf and 8 Nb (Nb–As–Nb 87 to 136°).", "The formation energy is relative to hcp Hf, bcc Nb and black As (not its usual form).", "The relaxed crystal is itself among the listed phases, one built by analogy with a form of HfNbP.", "No lower state came from starting with parallel spins."]}, "run_times": {"relaxation_and_ground_state": ["The learned potential PET-MAD, first guess at the structure, which DFT may not use (12 atoms): 12 s on 4 vCPUs (Intel Xeon).", "r²SCAN single point, 5 runs (12 atoms): from 21 s (168 k-points, light settings) to 51 s (400 k-points) on 4 vCPUs, summing to 2.8 min.", "r²SCAN relaxation (12 atoms, 200 k-points, 6 steps): 25 s on 4 vCPUs (AMD EPYC 9R45).", "r²SCAN relaxation (12 atoms, 400 k-points, 4 steps): 19 s on 16 vCPUs (AMD EPYC).", "r²SCAN single point with band energies (12 atoms, 216 k-points, bands at 210 k-points): 34 s on 4 vCPUs (Intel Xeon 6975P-C).", "r²SCAN single point with density of states (12 atoms, 108 k-points, 864-point k-mesh for the density of states): 30 s on 4 vCPUs (AMD EPYC 9R45).", "r²SCAN+SOC single point with density of states (12 atoms, 108 k-points, 864-point k-mesh for the density of states): 56 s on 16 vCPUs (AMD EPYC).", "Together these used 38 vCPU-minutes."]}}